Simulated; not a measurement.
{"formula": "AgCN4H4", "space_group": "P-1", "property": "refractive index and optical absorption", "method": {"name": "r²SCAN+rVV10 by independent particles, moved to HSE06's gap, without excitons, local fields, phonons or spin–orbit coupling", "program": "dft", "known_error": "In our tests on 54 crystals with direct gaps over 1.2 eV, it missed the refractive index measured below the gap by 3% on average, while Abbe numbers were about a quarter too high, and absorption near the edge was often only half the measured."}, "notes": ["Local fields, which are strong in a molecule or a molecular ion, would lower the index most along its bonds, and can halve the birefringence.", "Coordinates of k are in the reciprocal axes of the conventional cell.", "The remaining notes are on the crystal's structure and ground state.", "r²SCAN makes azides too stable beside N₂. So an azide can seem stable though the real one would release energy by giving off N₂.", "The gap in r²SCAN+rVV10 is typically 20 to 30% too narrow, by our tests."], "caution": "The crystal's structure or ground state is in some doubt; see the notes after the results.", "structure": {"cell": {"a": 5.626, "b": 5.937, "c": 6.31, "alpha": 67.57, "beta": 73.72, "gamma": 86.89}, "sites": [["Ag", "2i", 0.0712, 0.0669, 0.2413], ["C", "2i", 0.3853, 0.5728, -0.0003], ["N", "2i", 0.1774, 0.4392, 0.2069], ["N", "2i", 0.2057, 0.1759, 0.7732], ["N", "2i", 0.3639, 0.788, 0.4105], ["N", "2i", 0.4222, 0.1913, 0.679], ["H", "2i", 0.0248, 0.5406, 0.2036], ["H", "2i", 0.2163, 0.4263, 0.3593], ["H", "2i", 0.3322, 0.6063, 0.8366], ["H", "2i", 0.4268, 0.7516, -0.0008]], "relaxed_in": "r²SCAN+rVV10", "starting_structure": "a measured one from the Crystallography Open Database"}, "values": {"refractive_index_at_long_wavelengths": 1.95, "electronic_permittivity": 3.79, "refractive_index_at_589_nm": 2.0, "refractive_index_at_589_nm_by_polarisation": {"at 4° from b": 1.74, "at 28° from c": 1.76, "nearly perpendicular to the bc plane": 2.44}, "birefringence_at_long_wavelengths": 0.62, "birefringence_at_589_nm": 0.697, "abbe_number": 22, "onset_of_direct_absorption_at_1_per_μm_eV": 4.42, "onset_above_band_gap_eV": 0.33, "onset_of_direct_absorption_at_10_per_μm_eV": 4.45, "direct_absorption_at_589_nm_per_μm": 0, "efficiency_of_an_ideal_solar_cell_0.5_μm_thick_by_direct_absorption_percent": 0.0}, "ground_state": {"method": "r²SCAN+rVV10", "program": "dft", "energy_above_hull_meV_per_atom": 302, "magnetic_order": "none"}, "notes_on_the_results": {"notes": ["Every transition is moved up by 1.02 eV, which makes the least direct gap 4.42 eV, as in HSE06. The band gap in HSE06 is 4.09 eV, and without phonons nothing is absorbed between the two.", "The transition across r²SCAN+rVV10's least direct gap, at a point near k = (0.33, −0.27, 0.44), is allowed: its Kane energy 2|p|²/m is 1.16 eV, as a mean over polarisations.", "Some polarisation reaches 1 per μm at 4.42 eV, and at 4.62 eV all of them do, a spread of 0.21 eV. The first polarisation lies nearly perpendicular to the bc plane and the last at 23° from b, 90° apart.", "Up to 11 eV, the mean ε₂, smoothed, has peaks of 2.3 at 4.6 eV and 5.3 at 6.2 eV.", "The onsets share the error of HSE06's gap. In our tests on crystals other than halides to which it gave 4 to 6 eV, HSE06 missed 14 measured band gaps by 0.4 eV on average, nearly always too narrow, and 28 edges of absorption by as much, either way.", "The remaining notes are on the crystal's structure and ground state.", "Its volume ends 10% smaller than in the measured structure from which it began."]}, "run_times": {"this_property": ["HSE06 single point with band energies (20 atoms, 36 k-points, bands at 8 k-points): 19 s on 16 vCPUs (AMD EPYC).", "r²SCAN+rVV10 single point with independent-particle optics, 2 runs (20 atoms, 96 k-points): 13 s (1 k-point for the optics, 29 empty bands) and 55 s (48 empty bands) on 16 vCPUs (AMD EPYC).", "Together these used 23 vCPU-minutes."]}}